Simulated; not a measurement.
{"formula": "C12H24B2F8GdNa5O21", "space_group": "R32", "property": "refractive index and optical absorption", "method": {"name": "r²SCAN+rVV10 by independent particles, moved to HSE06's gap, without excitons, local fields, phonons or spin–orbit coupling", "program": "dft", "known_error": "We have no test on magnets, and in our tests on 54 other crystals with direct gaps over 1.2 eV, it missed the refractive index measured below the gap by 3% on average."}, "notes": ["In a magnet one shift for all transitions is crude, and those within an ion's own shell, which colour many such crystals, are missing. r²SCAN+rVV10 misplaces the f levels of Gd, so the transitions from or to them are unreliable.", "The onsets share the error of HSE06's gap. In our tests on 19 crystals other than halides to which it gave over 6 eV, HSE06 missed the measured gap, mostly an edge of absorption, by 0.65 eV on average, and was usually too narrow.", "Coordinates of k are in the reciprocal axes of the conventional cell.", "The remaining notes are on the crystal's structure and ground state.", "The gap in r²SCAN+rVV10 is typically 20 to 30% too narrow, by our tests.", "r²SCAN+rVV10 can choose the wrong magnetic order, or give one to a crystal that really has none."], "caution": "The crystal's structure or ground state is in some doubt; see the notes after the results.", "values": {"refractive_index_at_long_wavelengths": 1.49, "electronic_permittivity": 2.22, "refractive_index_at_589_nm": 1.5, "birefringence_at_long_wavelengths": 0.004, "birefringence_at_589_nm": 0.003, "abbe_number": 76, "onset_of_direct_absorption_at_1_per_μm_eV": 7.13, "onset_above_band_gap_eV": 0.14, "onset_of_direct_absorption_at_10_per_μm_eV": 7.81, "direct_absorption_at_589_nm_per_μm": 0, "efficiency_of_an_ideal_solar_cell_0.5_μm_thick_by_direct_absorption_percent": 0.0}, "structure": {"cell": {"a": 9.364, "c": 28.009}, "sites": [["Na", "6c", 0, 0, 0.3078], ["Na", "9d", 0.6936, 0, 0], ["Gd", "3b", 0, 0, 0.5], ["H", "18f", 0.0152, 0.4249, 0.4462], ["H", "18f", 0.0135, 0.1621, 0.1802], ["H", "18f", 0.0235, 0.402, 0.2981], ["H", "18f", 0.1108, 0.206, 0.6065], ["B", "6c", 0, 0, 0.0658], ["C", "18f", -0.0045, 0.5141, 0.1005], ["C", "18f", 0.0342, 0.2728, 0.1994], ["O", "9e", 0.2646, 0, 0.5], ["O", "18f", 0.0263, 0.8282, 0.4426], ["O", "18f", 0.0709, 0.2237, 0.6374], ["O", "18f", 0.0694, 0.8313, 0.2667], ["F", "6c", 0, 0, 0.1153], ["F", "18f", 0.0726, 0.163, 0.9514]], "relaxed_in": "r²SCAN+rVV10", "starting_structure": "a measured one from the Crystallography Open Database"}, "ground_state": {"method": "r²SCAN+rVV10", "program": "dft", "energy_above_hull_meV_per_atom": 116, "magnetic_order": "ferromagnetic", "kind_of_order_is_decided_in_this_method": false}, "notes_on_the_results": {"notes": ["Every transition is moved up by 1.84 eV, which makes the least direct gap 7.00 eV, as in HSE06. That is also its band gap, to within 0.02 eV.", "The transition across r²SCAN+rVV10's least direct gap, at a point near k = (0.34, 0.33, 0), is forbidden or nearly so: its Kane energy 2|p|²/m is under 0.01 eV. The first transition at that point whose mean Kane energy is 1 eV or more lies 0.90 eV higher.", "Some polarisation reaches 1 per μm at 7.13 eV, and at 7.26 eV all of them do, a spread of 0.14 eV. By axis, it is first reached at 7.13 eV across c and 7.26 eV along c. In between, the strongest absorption falls back to 1.7 per μm, at 7.21 eV.", "Up to 14 eV, the mean ε₂, smoothed by 0.1 eV, has peaks of 1.9 at 8.9 eV, 1.9 at 11.1 eV and 1.4 at 12.1 eV.", "The remaining notes are on the crystal's structure and ground state.", "Its volume ends 7% smaller than in the measured structure from which it began.", "The magnetic order is undecided, since the lowest states are too close to rank with confidence. The spins lie 9.4 Å or more apart and hardly couple, so they would be paramagnetic at all but the lowest temperatures."]}, "run_times": {"this_property": ["HSE06 single point with band energies (73 atoms, 2×2×2 k-mesh, bands at 1 k-point, spin-polarised): 42 s on 32 vCPUs (AMD EPYC).", "r²SCAN+rVV10 single point with independent-particle optics (73 atoms, 4×4×4 k-mesh, 350 bands, k·p interpolation between the k-points, spin-polarised): 2.6 min on 16 vCPUs (AMD EPYC).", "r²SCAN+rVV10 single point with independent-particle optics (73 atoms, 4×4×4 k-mesh, 1 k-point for the optics, 129 empty bands, spin-polarised): 4.3 min on 16 vCPUs (AMD EPYC).", "Together these used 2.2 vCPU-hours."]}}